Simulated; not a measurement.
{"formula": "Sc2RuAl3", "space_group": "P6_3/mmc", "property": "vacancy", "of": {"defect": "Ru vacancy", "charge": 0}, "method": {"name": "r²SCAN supercell, relaxed in a fixed cell", "program": "dft", "known_error": "In 25 pure metals the vacancy's energy was 0.3 eV from the measured one on average and up to 1.1 eV off; no alloy or metallic compound was checked, and of magnetic compounds only two oxides, whose O vacancies were 0.3 and 0.9 eV too high."}, "notes": ["It is in a ferromagnetic supercell of 48 atoms that repeats every 10.0 Å.", "In the compound the chemical potential of Ru is at most its element's, and wherever it is lower, the vacancy costs less by as much."], "caution": "Some of these results are doubtful; see the notes after them.", "values": {"formation_energy_with_its_atom_put_in_its_element_eV": 3.23, "the_same_with_no_atom_moved_eV": 3.42, "element_as": "hcp Ru (space group P6_3/mmc)", "change_of_net_moment_muB": null}, "structure": {"cell": {"a": 5.281, "c": 8.528}, "sites": [["Sc", "4f", "1/3", "2/3", 0.0546], ["Ru", "2a", 0, 0, 0], ["Al", "6h", 0.8353, 0.6706, 0.25]], "relaxed_in": "r²SCAN", "starting_structure": "a calculated one from the Materials Project"}, "ground_state": {"method": "r²SCAN", "program": "dft", "energy_above_hull_meV_per_atom": 0, "magnetic_order": "ferromagnetic", "kind_of_order_is_decided_in_this_method": false}, "notes_on_the_results": {"notes": ["Relaxing moves the nearest atoms: 6 Al by 0.03 Å outwards; 6 Sc by 0.08 Å outwards.", "It changes the crystal's net moment by −2.53 μB. The supercell loses most of its net moment, so a lone defect's effect on the moment may be very different.", "A learned potential (PET-OMat) gave DFT its first guess, and found no other low minimum by pushing the atoms around this vacancy.", "The remaining notes are on the crystal's structure and ground state.", "The magnetic order is undecided, since the lowest states are too close to rank with confidence. DFT often gives a metal weak moments that the real one lacks, so this one's may not be real."]}, "run_times": {"this_property": ["The learned potential PET-OMat, relaxations of a supercell with a vacancy (47 atoms, 1 defect position): 40 s on 16 vCPUs (AMD EPYC).", "r²SCAN relaxation in a fixed cell, 2 runs (3×3×3 k-mesh, spin-polarised, 4 steps): 53 s (47 atoms) and 55 s (48 atoms) on 16 vCPUs (AMD EPYC).", "r²SCAN single point, 3 runs (spin-polarised): from 38 s (47 atoms, 3×3×3 k-mesh) to 3.5 min (47 atoms, 6×6×6 k-mesh) on 16 vCPUs, summing to 4.8 min.", "r²SCAN single point (12 atoms, 108 k-points, spin-polarised): 23 s on 4 vCPUs (AMD EPYC).", "Together these used 2.0 vCPU-hours.", "Its runs, timed or not, include those on the perfect crystal, but not any shared ones behind its element's energy."]}}